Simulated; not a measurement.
{"fragment": "Ru(CH3CH(CH2)CH3)F4", "formula": "RuC4H9F4", "abbreviations": {"CH3CH(CH2)CH3": "isobutyl, C4H9"}, "face": "RuAl(100)", "about": "Part of a network of reactions for the thermal atomic layer deposition of RuAl on itself. The slab was cut from the crystal at rev-vdW-DF2's lattice (a = 2.993 Å), and is 8.8 Å thick, with its lowest 57% of atoms held and Al outermost. In rev-vdW-DF2 it had the lowest surface energy of 8 endings of 5 low-index faces that aren't polar, each in its smallest cell, at chemical potentials midway between those of the film's equilibria with its two neighbouring solids. In rev-vdW-DF2's tests of this slab with Cl, CO and an adatom, a finer k-mesh than the energies' moved an energy of adsorption by up to 0.02 eV (0.9%), a wider cell (where the site was the same) by 0.02 eV (0.9%), and more held layers by 0.02 eV (1.2%), where the percentages are of those energies' mean size.", "method": "Plane-wave PAW DFT. rev-vdW-DF2 made the structures and vibrations, from starts that learned potentials proposed, and r²SCAN+rVV10, optB88-vdW and RPBE are single points on those structures. optB88-vdW is close kin to rev-vdW-DF2, so their agreement shows little, and RPBE has no dispersion, so it binds large fragments too weakly. A star marks what is adsorbed. Each fragment is alone in its cell on a clean face, where a film that grows is crowded and rough. Energies are electronic, with no zero-point energy unless they say so. The slab is Al48Ru36, with its lowest 48 atoms held, in a cell of 1.07 nm² by 27.5 Å, with a dipole correction. Its k-mesh is 2×2 shifted for structures and 3×3 for energies, which are extrapolated from a Gaussian smearing of 0.2 eV. Each energy had a search for lower electronic states. rev-vdW-DF2's also tested for a magnet, and the other methods have spin only where it found one. Free molecules and solids were relaxed in rev-vdW-DF2 too, in cells and meshes of their own, and each method has one cutoff for them and the slab. Atoms count as bonded within 1.22 times the sum of their covalent radii plus 0.1 Å, and hollows of different stacking aren't told apart. Wavenumbers are with the slab held still, so by the reduced mass the stretch of a bond to one of its atoms is too low, by up to about half where that atom is much the lighter.", "search": "The learned potential PET-MAD relaxed 112 starts, which were made by docking it at random sites. It then tried 96 changes to the lowest. Another learned potential relaxed 144 more starts. DFT relaxed 3 of the proposed structures.", "known_errors": ["Against 9 binding energies of H, O and small molecules on Ru, Rh and Ir, derived from measurements, the mean absolute error was 0.33 eV (29% of the mean size) in rev-vdW-DF2, 0.49 (43%) in r²SCAN+rVV10, 0.33 (29%) in optB88-vdW and 0.29 (25%) in RPBE. In rev-vdW-DF2, all of them were too strong. RPBE's error is mostly that of NH₃ and two alkanes, which it binds too weakly or not at all. In rev-vdW-DF2, 7 differences between them of over 0.2 eV (0.61 on average) were 25% off, and 100% had the right sign. So rev-vdW-DF2 missed our pass mark (0.2 eV and 25%, with differences under 50% off and 85% right in sign). Trends between faces are barely tested. No measured case had a halogen, a precursor or a large ligand, or was on Mo or a compound.", "In all 26 whole reactions that were checked against tabulated enthalpies (of metal halides, carbonyls and RuO₄), all four methods put the way from the gaseous precursor to the film too far uphill, by a mean 1.6 to 1.9 eV a molecule (47% to 57% of the mean size). Their spread doesn't show this error, and how it's shared among the steps is unknown.", "A random 75 early fragments were searched again, about three times as hard and from another seed. In rev-vdW-DF2 that found a state over 0.1 eV lower (3% of a mean formation energy) in 6 of them, by at most 0.8 eV. The larger ones among them had had about 50 to 65 starts on PET-MAD, where later ones have 112."], "first_starts_that_became_something_else_on_PET-MAD": {"Ru(CH3CH(CH2)CH3)F3* + F*": 14, "Ru(CH3CH(CH2)CH3)F2* + 2 F*": 4, "Ru(CH3CH(CH2)CH3)F* + 3 F*": 1, "RuH(CH3C(CH2)CH3)F2* + 2 F*": 1}, "formation_energy_eV": {"reaction": "Ru(solid) + 4 CH4(g) + 4 HF(g) → Ru(CH3CH(CH2)CH3)F4* + 5.5 H2(g)", "rev-vdW-DF2": -2.18, "r²SCAN+rVV10": -2.5, "optB88-vdW": -2.85, "RPBE": -0.48, "range": "2.37 eV, 118% of their mean size (0.67 eV without RPBE)", "signs": "agree"}, "in_rev-vdW-DF2": {"bonded": "Ru to 4 Al; F to 1 Al (×4)", "bonds_to_the_slab_Å": {"Ru1–Al(s)": [2.73, 2.73, 2.73, 2.74], "F15–Al(s)": [1.79], "F16–Al(s)": [1.78], "F17–Al(s)": [1.79], "F18–Al(s)": [1.78]}, "own_bonds_Å": {"Ru1–C2": 2.08, "C2–C5": 1.52, "C5–C7": 1.53, "C5–C11": 1.54, "Ru1–F15": 2.13, "Ru1–F16": 2.14, "Ru1–F17": 2.14, "Ru1–F18": 2.14}, "bader_charge_e": -2.87, "bader_charges_e": {"Ru1": 0.56, "C2": -0.13, "C5": 0.08, "C7": 0.03, "C11": 0.03, "F15": -0.83, "F16": -0.83, "F17": -0.83, "F18": -0.83}, "work_function_eV": {"clean": 3.36, "with_it": 4.62}, "largest_move_of_a_slab_atom_Å": 0.19, "poses_and_their_eV_above_it_on_the_structures_mesh": [["Ru to 4 Al; F to 1 Al (×4)", 0.0], ["Ru to 4 Al; F to 1 Al (×4)", 0.04]], "structure_Å": "Ru1 0.00 0.00 1.92; C2 -0.01 0.13 3.99; H3 0.86 0.78 4.20; H4 -0.94 0.68 4.22; C5 0.07 -1.17 4.78; H6 0.92 -1.77 4.39; C7 -1.21 -2.01 4.66; H8 -1.12 -2.94 5.24; H9 -2.07 -1.44 5.05; H10 -1.42 -2.27 3.62; C11 0.37 -0.87 6.25; H12 0.45 -1.80 6.84; H13 1.31 -0.31 6.37; H14 -0.44 -0.26 6.69; F15 -2.10 -0.40 1.96; F16 -0.42 2.09 1.97; F17 2.10 0.41 1.97; F18 0.44 -2.09 1.95; Al(s) -2.06 -0.41 0.18; Al(s) 0.43 -2.07 0.17; Al(s) -0.41 2.06 0.18; Al(s) 2.07 0.41 0.19"}, "run_times": ["a search for a fragment's poses with the learned potential PET-MAD (102 atoms): 1,157 s on 16 vCPUs (Intel Xeon).", "relaxations with a learned potential, and not DFT (102 atoms): 25 s on one shared H100.", "rev-vdW-DF2 relaxation of a slab, 4 runs (84 to 102 atoms): 28 to 420 s each on 16 vCPUs (AMD EPYC, Intel Xeon).", "rev-vdW-DF2 single point on a slab, with a search for lower electronic states, 3 runs (84 to 102 atoms): 16 to 863 s each on 16 vCPUs (AMD EPYC, Intel Xeon).", "r²SCAN+rVV10 single point on a slab, with a search for lower electronic states, 2 runs (84 to 102 atoms): 105 to 129 s each on 16 vCPUs (AMD EPYC).", "optB88-vdW single point on a slab, with a search for lower electronic states, 2 runs (84 to 102 atoms): 30 to 81 s each on 16 vCPUs (AMD EPYC).", "RPBE single point on a slab, with a search for lower electronic states, 2 runs (84 to 102 atoms): 25 to 133 s each on 16 vCPUs (AMD EPYC, Intel Xeon).", "rev-vdW-DF2 force constants of an adsorbate by finite differences in the DFT code, 3 runs (102 atoms): 561 to 1,032 s each on 16 vCPUs (AMD EPYC, Intel Xeon)."]}